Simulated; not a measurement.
{"formula": "Ni8Zn36Ga5", "space_group": "P-43m", "property": "relaxed structure and formation energy", "method": {"name": "r²SCAN", "program": "dft", "known_error": "On alloys and other crystals with few anions or none in our tests, it missed measured formation enthalpies by 0.05 eV per atom and volumes by 1.5% on average. Its competing phases and elements may have used any of our builds. Put on one zero, their energies agreed within 0.13 meV per atom in nine of ten, but about one magnetic run in fifty ended in another state."}, "notes": ["A learned potential took the relaxation's first steps, and DFT finished it. No distortion of lower symmetry was looked for, except any that an order of spins or orbitals brings, so the crystal may be unstable against one.", "The hull is built from a list of measured and predicted phases of these elements, in the same method. Most of those were relaxed by a learned potential and then loosely by DFT, which in a few left the potential's cell as it was.", "In our tests the cohesive energies of 22 transition metals missed by 0.4 eV per atom on average, and a compound carries its elements' errors in proportion.", "The states at the Fermi level are averaged over about 0.1 eV.", "A label such as Ni1 counts that element's sites, in the structure's order.", "The formation energy is relative to ferromagnetic fcc Ni, hcp Zn and α-Ga.", "Our list of phases has no other structure of this formula, so none was compared."], "values": {"formation_energy_eV_per_atom": -0.163, "energy_above_hull_meV_per_atom": 17, "cohesive_energy_eV_per_atom": 2.29, "band_gap_eV": 0.0, "states_at_fermi_level_per_eV_per_atom": 0.11, "unenhanced_sommerfeld_coefficient_mJ_per_K2_per_mol_of_atoms": 0.26, "density_g_per_cm3": 7.93, "volume_Å3_per_atom": 13.56, "magnetic_order": "none", "dimensions_of_bonding": 3, "is_polar": false, "nearest_neighbours_Å": {"Zn–Zn": 2.42, "Ni–Zn": 2.48, "Ni–Ga": 2.52}, "neighbours": {"Ni1": "9 Zn (6 at 2.48 and 3 at 2.50 Å) and 1 Ga at 2.66 Å", "Ni2": "9 Zn (3 at 2.51, 3 at 2.63 and 3 at 2.66 Å) and 3 Ga at 2.52 Å [icosahedron]", "Zn1": "2 Ni at 2.48 Å, 8 Zn (2 at 2.56, 4 at 2.62 and 2 at 2.95 Å) and 1 Ga at 2.73 Å", "Zn2": "9 Zn at 2.42 to 3.05 Å, 2 Ga at 2.57 Å and 2 Ni at 2.66 Å", "Zn3": "2 Ni at 2.50 and 2.63 Å, 10 Zn at 2.56 to 3.18 Å and 1 Ga at 2.62 Å", "Zn4": "2 Ni at 2.48 and 2.51 Å and 10 Zn at 2.59 to 3.05 Å", "Ga1": "4 Ni at 2.66 Å and 6 Zn at 2.73 Å", "Ga2": "3 Ni at 2.52 Å, 6 Zn (3 at 2.57 and 3 at 2.62 Å) and 3 Ga at 2.88 Å"}, "lowest_mixture_of_other_formulas": [{"formula": "Ni2Zn11", "space_group": "I-43m", "share_of_atoms": 0.503, "formation_energy_eV_per_atom": -0.168, "structure_is_from": "the Materials Project"}, {"formula": "Ni3Zn22", "space_group": "C2/m", "share_of_atoms": 0.351, "formation_energy_eV_per_atom": -0.132, "structure_is_from": "the Materials Project"}, {"formula": "Ni3Ga7", "space_group": "R-3m", "share_of_atoms": 0.146, "formation_energy_eV_per_atom": -0.337, "structure_is_from": "our own calculations"}], "energy_above_that_mixture_meV_per_atom": 17}, "measured": ["Measured: density 7.6 g/cm³ (cubic, X-ray diffraction).", "Measured: volume 14.14 Å³/atom (diffraction)."], "structure": {"cell": {"a": 8.726}, "sites": [["Ni", "4e", 0.1759, 0.1759, 0.1759], ["Ni", "4e", 0.6641, 0.6641, 0.6641], ["Zn", "6f", 0.3124, 0, 0], ["Zn", "6g", 0.1389, 0.5, 0.5], ["Zn", "12i", 0.1782, 0.1782, 0.4621], ["Zn", "12i", 0.2944, 0.2944, 0.9457], ["Ga", "1a", 0, 0, 0], ["Ga", "4e", 0.3834, 0.3834, 0.3834]], "relaxed_in": "r²SCAN", "before_relaxation": {"source": "a calculated one from the Materials Project", "space_group": "P-43m", "cell": {"a": 8.871}, "sites": [["Ni", "4e", 0.1753, 0.1753, 0.1753], ["Ni", "4e", 0.6645, 0.6645, 0.6645], ["Zn", "6f", 0.312, 0, 0], ["Zn", "6g", 0.1384, 0.5, 0.5], ["Zn", "12i", 0.1795, 0.1795, 0.4609], ["Zn", "12i", 0.294, 0.294, 0.9453], ["Ga", "1a", 0, 0, 0], ["Ga", "4e", 0.3846, 0.3846, 0.3846]]}}, "notes_on_the_results": {"notes": ["The relaxed crystal is itself among the listed phases, one from the Materials Project, and the Materials Project or the COD lists a sample in its space group.", "No lower state came from starting with parallel spins."]}, "run_times": {"relaxation_and_ground_state": ["The learned potential PET-OMat, first guess at the structure, which DFT may not use (49 atoms): 8 s on 4 vCPUs (AMD EPYC).", "r²SCAN single point, 4 runs (49 atoms): from 25 s (3×3×3 k-mesh, spin-polarised) to 32 s (128 k-points) on 16 vCPUs (AMD EPYC), summing to 1.9 min.", "r²SCAN single point (49 atoms, 54 k-points, light settings): 49 s on 4 vCPUs (AMD EPYC).", "r²SCAN relaxation (49 atoms, 54 k-points, 5 steps): 32 s on 16 vCPUs (AMD EPYC).", "r²SCAN single point with band energies (49 atoms, 5×5×5 k-mesh, bands at 36 k-points): 65 s on 16 vCPUs (AMD EPYC).", "Together these used 60 vCPU-minutes."]}}